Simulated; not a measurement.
{"layers_of": "NH2", "formula": "H2N", "series": "Only the coverage changes.", "face": "Mo(321)", "about": "Part of a network of reactions for the thermal atomic layer deposition of Mo on itself. The slab was cut from the crystal at rev-vdW-DF2's lattice (a = 3.149 Å), and is 8.2 Å thick, with its lowest 45% of atoms held. It has narrow (110) terraces, between close-packed steps. In rev-vdW-DF2's tests of this slab with Cl, CO and an adatom, a finer k-mesh than the energies' moved an energy of adsorption by up to 0.02 eV (0.9%), a wider cell (where the site was the same) by 0.010 eV (0.5%), and more held layers by 0.007 eV (0.4%), where the percentages are of those energies' mean size.", "method": "Plane-wave PAW DFT in our DFT code. rev-vdW-DF2 made the structures and vibrations, from starts that learned potentials proposed, and r²SCAN+rVV10, optB88-vdW and RPBE are single points on those structures. optB88-vdW is close kin to rev-vdW-DF2, so their agreement shows little. RPBE has no dispersion, so it binds large fragments too weakly, to the slab and to each other. A star marks what is adsorbed. Energies are electronic, with no zero-point energy unless they say so. PET-MAD ran with D3 dispersion. The slab is Mo66, with its lowest 30 atoms held, in a cell of 1.11 nm² by 25 Å, with a dipole correction. Its k-mesh is 2×2 shifted for structures and 3×3 for energies, which are extrapolated from a Gaussian smearing of 0.2 eV. Each energy had a search for lower electronic states. rev-vdW-DF2's also tested for a magnet, and the other methods have spin only where it found one. Each layer is the lowest that was found with every copy whole and touching the slab, and with no atom of the slab over about 1.8 Å from its site. It has to repeat with the cell, so an order that doesn't fit is missed. Copies may not come within bonding distance, of about 1.25 single bonds, except by metal, Si or B atoms, or as bare P. Nothing here tests a layer against breaking up, or against a compound of the film.", "known_errors": ["Against 9 binding energies of H, O and small molecules on Ru, Rh and Ir, derived from measurements, the mean absolute error was 0.33 eV (29% of the mean size) in rev-vdW-DF2, 0.49 (43%) in r²SCAN+rVV10, 0.33 (29%) in optB88-vdW and 0.29 (25%) in RPBE. In rev-vdW-DF2, all of them were too strong. RPBE's error is mostly that of NH₃ and two alkanes, which it binds too weakly or not at all. In rev-vdW-DF2, 7 differences between them of over 0.2 eV (0.61 on average) were 25% off, and 100% had the right sign. So rev-vdW-DF2 missed our pass mark (0.2 eV and 25%, with differences under 50% off and 85% right in sign). Trends between faces are barely tested. No measured case had a halogen, a precursor or a large ligand, or was on Mo or a compound.", "Against the 7 densest layers seen in vacuum on Ru and Rh, the mean absolute error was 0.10 of a layer (17% of the mean size) in rev-vdW-DF2, 0.14 (23%) in r²SCAN+rVV10, 0.10 (17%) in optB88-vdW and 0.08 (14%) in RPBE. Ours end where one more molecule binds by under 30 kT, partly at assumed temperatures, and Cl's and Br's were 56% and 31% too dense in rev-vdW-DF2, though slow sticking may limit the measured ones. Against 2 measured falls of binding with coverage on Ru, the mean absolute error was 0.18 eV (41% of the mean size) in rev-vdW-DF2, 0.15 (34%) in r²SCAN+rVV10, 0.18 (40%) in optB88-vdW and 0.07 (16%) in RPBE. So rev-vdW-DF2 met our pass mark (20% in the layers, and 0.2 eV and 50% in the falls). No measured case was of a large ligand, or on Mo or a compound.", "For 42 random fragments and faces, a search twice as long from another seed differed by 0.010 eV a copy on average over 216 counts (4% of their mean change with coverage), and 0.24 at worst, where no atom of the slab had moved by over 0.8 Å. Where one had, it was 0.037 eV a copy on average over 69 counts (11% of their mean change with coverage), and 0.23 at worst.", "In 54 random cases with no spin in the narrower cells, VASP's r²SCAN+rVV10 gave the changes in a copy's mean energy with coverage within 0.011 eV of this program's on average (2.4% of their mean size), and 0.05 eV at worst."], "search": "At each count the learned potential PET-MAD began 64 to 96 relaxations, of ordered and random arrangements and of changes to the lowest. Another learned potential also ranked the lowest, with short anneals. DFT relaxed up to 4 of each count, and a lower one may exist.", "reaction": "NH3(g) → NH2* + 0.5 H2(g)", "how_to_read": "A further copy's energy is the mean for those added since the row before. Structures have z from the clean slab's highest atom. Distances between copies leave out H. Only the last listed copy vibrates, with everything else still, and it needn't be a typical one.", "clean_face_in_rev-vdW-DF2": {"sides_Å": [[9.96, 0.0], [-1.99, 11.18]], "repeats_of_its_smallest_cell": 6, "work_function_eV": 4.45, "highest_atoms_Å": "Mo 5.02 -0.02 -2.32; Mo 5.02 9.29 -2.31; Mo 3.02 1.84 -2.32; Mo 7.01 7.43 -2.32; Mo -0.96 5.56 -2.31; Mo 1.03 3.70 -2.32; Mo 6.00 2.38 -1.45; Mo 7.99 0.52 -1.45; Mo 4.01 4.24 -1.45; Mo 7.99 9.83 -1.45; Mo 0.03 7.97 -1.45; Mo 2.02 6.10 -1.45; Mo 0.97 10.40 -0.74; Mo 2.96 8.54 -0.74; Mo 0.97 1.08 -0.74; Mo 4.95 6.67 -0.74; Mo 6.94 4.81 -0.74; Mo 8.93 2.95 -0.74; Mo 3.97 10.88 0.00; Mo 5.96 9.02 0.00; Mo 3.96 1.57 0.00; Mo 7.95 7.16 0.00; Mo -0.02 5.30 0.00; Mo 1.97 3.43 0.00"}, "layers": [{"copies": 1, "per_nm²": 0.9, "each_further_copy_eV": {"rev-vdW-DF2": -1.72, "r²SCAN+rVV10": -1.87, "optB88-vdW": -1.75, "RPBE": -1.31, "range": "0.56 eV, 34% of their mean size (0.15 eV without RPBE)", "signs": "agree"}, "in_rev-vdW-DF2": {"copies_by_their_bonds": {"N to 2 Mo": 1}, "bonds_to_the_slab_Å": {"N–Mo": "2.15 to 2.16"}, "mean_bader_charge_e": -0.51, "work_function_eV": 4.12, "largest_move_of_a_slab_atom_Å": 0.11, "the_last_copy's_wavenumbers_cm-1": "118 312 474 546 642 672 1474 3341 3425", "structure_Å": "N 1.18 4.52 1.71; H 1.81 5.20 2.16; H 0.68 4.00 2.44"}}, {"copies": 4, "per_nm²": 3.6, "each_further_copy_eV": {"rev-vdW-DF2": -1.62, "r²SCAN+rVV10": -1.76, "optB88-vdW": -1.64, "RPBE": -1.19, "range": "0.57 eV, 37% of their mean size (0.14 eV without RPBE)", "signs": "agree"}, "mean_of_all_copies_eV": {"rev-vdW-DF2": -1.64, "r²SCAN+rVV10": -1.78, "optB88-vdW": -1.67, "RPBE": -1.22}, "in_rev-vdW-DF2": {"copies_by_their_bonds": {"N to 2 Mo": 4}, "bonds_to_the_slab_Å": {"N–Mo": "2.10 to 2.19"}, "to_the_nearest_other_copy_Å": "3.00", "mean_bader_charge_e": -0.51, "work_function_eV": 3.18, "largest_move_of_a_slab_atom_Å": 0.19, "the_last_copy's_wavenumbers_cm-1": "107 345 489 532 645 681 1470 3338 3422", "structure_Å": "N 1.12 4.65 1.78; H 1.74 5.35 2.20; H 0.64 4.15 2.53; N 5.10 10.23 1.78; H 5.72 10.93 2.21; H 4.62 9.73 2.53; N 7.29 8.19 1.72; H 7.93 8.89 2.12; H 6.82 7.71 2.48; N 3.30 2.59 1.72; H 3.93 3.28 2.14; H 2.82 2.10 2.48"}}, {"copies": 6, "per_nm²": 5.4, "each_further_copy_eV": {"rev-vdW-DF2": -1.23, "r²SCAN+rVV10": -1.35, "optB88-vdW": -1.24, "RPBE": -0.72, "range": "0.63 eV, 56% of their mean size (0.12 eV without RPBE)", "signs": "agree"}, "mean_of_all_copies_eV": {"rev-vdW-DF2": -1.51, "r²SCAN+rVV10": -1.64, "optB88-vdW": -1.52, "RPBE": -1.05}, "in_rev-vdW-DF2": {"copies_by_their_bonds": {"N to 2 Mo": 6}, "bonds_to_the_slab_Å": {"N–Mo": "2.12 to 2.15"}, "to_the_nearest_other_copy_Å": "2.87", "mean_bader_charge_e": -0.5, "work_function_eV": 2.84, "largest_move_of_a_slab_atom_Å": 0.17, "the_last_copy's_wavenumbers_cm-1": "132 387 486 569 580 725 1479 3332 3415", "structure_Å": "N 5.47 1.16 1.64; H 6.14 1.93 1.72; H 5.18 0.86 2.58; N 7.46 8.61 1.64; H 8.13 9.38 1.72; H 7.17 8.31 2.58; N 2.86 2.36 1.80; H 3.34 2.91 2.51; H 2.23 1.71 2.27; N 1.49 4.88 1.64; H 2.16 5.65 1.73; H 1.19 4.59 2.58; N -1.12 6.09 1.80; H -1.75 5.44 2.27; H -0.64 6.65 2.51; N 4.85 9.81 1.80; H 5.33 10.37 2.51; H 4.21 9.16 2.27"}}, {"copies": 8, "per_nm²": 7.2, "each_further_copy_eV": {"rev-vdW-DF2": -1.07, "r²SCAN+rVV10": -1.11, "optB88-vdW": -1.11, "RPBE": -0.46, "range": "0.65 eV, 69% of their mean size (0.04 eV without RPBE)", "signs": "agree"}, "mean_of_all_copies_eV": {"rev-vdW-DF2": -1.4, "r²SCAN+rVV10": -1.51, "optB88-vdW": -1.42, "RPBE": -0.91}, "in_rev-vdW-DF2": {"copies_by_their_bonds": {"N to 2 Mo": 8}, "bonds_to_the_slab_Å": {"N–Mo": "2.13 to 2.20"}, "to_the_nearest_other_copy_Å": "2.90 to 3.45", "mean_bader_charge_e": -0.53, "work_function_eV": 2.68, "largest_move_of_a_slab_atom_Å": 0.2, "the_last_copy's_wavenumbers_cm-1": "172 294 441 594 636 653 1460 3276 3365", "structure_Å": "N 7.51 8.65 1.61; H 8.19 9.41 1.67; H 7.23 8.37 2.56; N 5.63 1.30 1.56; H 6.30 2.08 1.54; H 5.40 1.08 2.53; N 2.92 2.41 1.80; H 3.43 2.95 2.51; H 2.30 1.75 2.28; N 8.83 6.07 1.80; H 8.19 5.39 2.23; H 9.27 6.61 2.55; N 1.59 5.01 1.59; H 2.29 5.76 1.60; H 1.35 4.76 2.55; N 9.64 1.63 0.93; H 8.98 0.90 1.21; H 9.99 2.11 1.76; N 4.83 9.82 1.80; H 5.29 10.33 2.55; H 4.21 9.12 2.22; N 1.64 9.06 0.92; H 1.99 9.53 1.76; H 0.98 8.32 1.19"}}, {"copies": 10, "per_nm²": 9.0, "each_further_copy_eV": {"rev-vdW-DF2": -0.75, "r²SCAN+rVV10": -0.8, "optB88-vdW": -0.78, "RPBE": -0.09, "range": "0.71 eV, 117% of their mean size (0.05 eV without RPBE)", "signs": "agree"}, "mean_of_all_copies_eV": {"rev-vdW-DF2": -1.27, "r²SCAN+rVV10": -1.36, "optB88-vdW": -1.29, "RPBE": -0.74}, "in_rev-vdW-DF2": {"copies_by_their_bonds": {"N to 2 Mo": 10}, "bonds_to_the_slab_Å": {"N–Mo": "2.13 to 2.23"}, "to_the_nearest_other_copy_Å": "2.87 to 3.42", "mean_bader_charge_e": -0.54, "work_function_eV": 2.46, "largest_move_of_a_slab_atom_Å": 0.2, "the_last_copy's_wavenumbers_cm-1": "160 364 475 601 628 718 1469 3272 3363", "structure_Å": "N 3.65 7.22 0.92; H 3.99 7.68 1.78; H 3.00 6.47 1.19; N 7.51 3.62 0.95; H 6.89 2.85 1.23; H 7.88 4.06 1.80; N 4.80 0.54 1.78; H 5.25 1.05 2.54; H 4.19 -0.18 2.19; N 3.74 3.25 1.49; H 4.45 3.99 1.42; H 3.53 3.08 2.48; N 5.34 10.34 1.73; H 5.86 11.14 2.11; H 4.94 9.87 2.54; N 9.63 1.61 0.97; H 9.11 0.75 1.17; H 9.95 2.00 1.86; N -0.20 10.82 0.94; H 0.11 11.32 1.78; H -0.89 10.10 1.22; N 6.88 7.92 1.80; H 7.32 8.44 2.56; H 6.25 7.22 2.21; N 1.03 4.36 1.81; H 1.55 4.95 2.47; H 0.39 3.78 2.37; N -0.34 6.93 1.54; H -0.56 6.73 2.52; H 0.37 7.68 1.51"}}, {"copies": 12, "per_nm²": 10.8, "each_further_copy_eV": {"rev-vdW-DF2": -0.25, "r²SCAN+rVV10": -0.31, "optB88-vdW": -0.25, "RPBE": 0.51, "range": "0.82 eV, 248% of their mean size (0.06 eV without RPBE)", "signs": "differ, but only by RPBE's"}, "mean_of_all_copies_eV": {"rev-vdW-DF2": -1.1, "r²SCAN+rVV10": -1.19, "optB88-vdW": -1.12, "RPBE": -0.53}, "in_rev-vdW-DF2": {"copies_by_their_bonds": {"N to 2 Mo": 11, "N to 3 Mo": 1}, "bonds_to_the_slab_Å": {"N–Mo": "2.12 to 2.43"}, "to_the_nearest_other_copy_Å": "2.73 to 2.92", "mean_bader_charge_e": -0.53, "work_function_eV": 2.3, "largest_move_of_a_slab_atom_Å": 0.25, "the_last_copy_is_bonded": "N to 2 Mo", "the_last_copy's_wavenumbers_cm-1": "185 396 484 582 640 730 1462 3288 3382", "structure_Å": "N 7.46 8.62 1.67; H 7.91 9.49 1.98; H 7.12 8.16 2.52; N 5.42 1.12 1.67; H 6.10 1.79 2.04; H 4.99 0.69 2.51; N 2.92 2.33 1.77; H 3.43 2.87 2.48; H 2.23 1.77 2.28; N -0.85 6.38 1.78; H -1.42 5.82 2.42; H -0.32 7.03 2.37; N 1.26 4.60 1.77; H 1.80 5.32 2.28; H 0.74 4.08 2.49; N 9.62 1.69 1.00; H 8.98 0.94 1.27; H 9.98 2.13 1.86; N 5.11 10.14 1.80; H 5.71 10.80 2.31; H 4.56 9.64 2.51; N 1.86 8.98 0.97; H 2.18 9.47 1.81; H 1.18 8.26 1.23; N 5.00 7.39 1.41; H 5.57 6.82 2.06; H 4.12 7.63 1.88; N 7.52 3.72 0.95; H 6.90 2.94 1.18; H 7.90 4.09 1.82; N 3.92 4.82 0.65; H 3.48 5.64 1.08; H 4.63 4.43 1.29; N -0.35 10.83 0.92; H -0.77 9.91 1.04; H -0.07 11.18 1.84"}}, {"copies": 14, "per_nm²": 12.6, "each_further_copy_eV": {"rev-vdW-DF2": 0.2, "r²SCAN+rVV10": 0.1, "optB88-vdW": 0.23, "RPBE": 1.09, "range": "0.99 eV, 244% of their mean size (0.13 eV without RPBE)", "signs": "agree"}, "mean_of_all_copies_eV": {"rev-vdW-DF2": -0.91, "r²SCAN+rVV10": -1.0, "optB88-vdW": -0.93, "RPBE": -0.3}, "in_rev-vdW-DF2": {"copies_by_their_bonds": {"N to 2 Mo": 12, "N to 3 Mo": 2}, "bonds_to_the_slab_Å": {"N–Mo": "2.12 to 2.46"}, "to_the_nearest_other_copy_Å": "2.69 to 2.85", "mean_bader_charge_e": -0.54, "work_function_eV": 2.3, "largest_move_of_a_slab_atom_Å": 0.31, "the_last_copy_is_bonded": "N to 2 Mo", "the_last_copy's_wavenumbers_cm-1": "287 369 443 596 701 745 1531 3217 3278", "structure_Å": "N 8.84 3.64 1.36; H 9.38 3.35 2.19; H 7.94 3.99 1.72; N 6.15 3.07 0.50; H 6.81 2.57 1.11; H 5.43 3.45 1.11; N 7.25 8.48 1.71; H 6.84 8.08 2.56; H 7.93 9.18 2.02; N 5.02 0.70 1.81; H 4.42 0.13 2.41; H 5.59 1.27 2.45; N 1.35 4.79 1.77; H 1.94 5.54 2.15; H 0.97 4.30 2.58; N 5.95 5.72 1.12; H 5.33 5.12 1.69; H 6.40 6.33 1.81; N 1.53 9.13 0.97; H 1.94 9.49 1.85; H 0.99 8.29 1.18; N 3.53 3.11 1.69; H 3.13 2.68 2.54; H 3.99 3.97 2.02; N -0.88 6.43 1.80; H -1.44 5.94 2.51; H -0.26 7.07 2.30; N 3.39 6.97 0.80; H 3.60 7.22 1.77; H 2.85 6.10 0.79; N -1.12 10.47 0.44; H -0.44 9.83 0.91; H -1.63 10.93 1.21; N 4.65 9.55 1.77; H 3.95 8.93 2.19; H 5.10 10.05 2.55; N 1.17 1.86 1.42; H 1.79 1.29 2.01; H 0.27 1.93 1.91; N 7.88 0.60 0.82; H 8.51 -0.03 1.34; H 8.02 1.52 1.26"}}, {"copies": 18, "per_nm²": 16.2, "each_further_copy_eV": {"rev-vdW-DF2": 0.59, "r²SCAN+rVV10": 0.53, "optB88-vdW": 0.61, "RPBE": 1.47, "range": "0.94 eV, 118% of their mean size (0.08 eV without RPBE)", "signs": "agree"}, "mean_of_all_copies_eV": {"rev-vdW-DF2": -0.58, "r²SCAN+rVV10": -0.66, "optB88-vdW": -0.58, "RPBE": 0.09}, "in_rev-vdW-DF2": {"copies_by_their_bonds": {"N to 2 Mo": 18}, "bonds_to_the_slab_Å": {"N–Mo": "2.11 to 2.21"}, "to_the_nearest_other_copy_Å": "2.66 to 2.72", "mean_bader_charge_e": -0.54, "work_function_eV": 2.12, "largest_move_of_a_slab_atom_Å": 0.44, "the_last_copy's_wavenumbers_cm-1": "346 459 483 658 717 750 1536 3252 3318", "structure_Å": "N 8.62 3.78 1.21; H 9.01 3.41 2.09; H 7.65 3.99 1.44; N 1.14 4.52 2.04; H 1.76 5.16 2.56; H 0.68 3.95 2.77; N 7.54 10.43 0.59; H 8.10 10.21 1.42; H 7.31 11.42 0.71; N 5.55 2.98 0.59; H 5.32 3.97 0.71; H 6.11 2.76 1.42; N 6.63 5.64 1.21; H 7.02 5.27 2.09; H 5.66 5.86 1.44; N 0.65 11.23 1.21; H 1.05 10.86 2.09; H -0.31 11.45 1.45; N 3.56 4.85 0.59; H 3.33 5.83 0.71; H 4.12 4.62 1.42; N 1.56 6.71 0.59; H 1.34 7.69 0.71; H 2.13 6.48 1.42; N 5.13 10.10 2.04; H 4.66 9.54 2.77; H 5.74 10.75 2.56; N 7.12 8.24 2.04; H 6.65 7.68 2.77; H 7.74 8.88 2.56; N 5.13 0.79 2.04; H 5.74 1.43 2.56; H 4.66 0.22 2.77; N 2.64 9.37 1.21; H 3.04 8.99 2.09; H 1.68 9.58 1.45; N 0.65 1.92 1.20; H 1.04 1.54 2.09; H -0.31 2.13 1.44; N -0.43 8.57 0.59; H 0.14 8.35 1.42; H -0.65 9.55 0.71; N 7.54 1.12 0.59; H 7.31 2.10 0.71; H 8.10 0.89 1.42; N -0.85 6.38 2.04; H -1.31 5.81 2.77; H -0.23 7.02 2.56; N 4.64 7.50 1.21; H 5.03 7.13 2.09; H 3.67 7.72 1.44; N 3.13 2.65 2.04; H 3.75 3.29 2.56; H 2.67 2.09 2.77"}}], "denser_layers": "With 19 copies PET-MAD's relaxations left no such layer: two copies came within bonding distance (32 starts). DFT didn't try that count. So the last row is where the search ended, and a real layer may saturate before or after it.", "whether_the_methods_agree_on_further_copies": {"margin_eV": 0.05, "on_each_member's_sign": {"agree": 7, "disagree": 1}, "on_each_pair's_order": {"agree": 28, "disagree": 0}}, "run_times": ["a search for a fragment's layers with the learned potential PET-MAD (138 atoms): 2,627 s on 16 vCPUs (AMD EPYC).", "anneals by molecular dynamics, and relaxations with a learned potential, and not DFT, 8 runs (69 to 120 atoms): 121 to 174 s each on one shared H100.", "relaxations with a learned potential, and not DFT, 8 runs (69 to 120 atoms): 1 to 3 s each on one shared H100.", "rev-vdW-DF2 relaxation of a slab in our DFT code, 32 runs (66 to 120 atoms): 29 to 311 s each on 16 vCPUs (AMD EPYC).", "rev-vdW-DF2 single point on a slab in our DFT code, with a search for lower electronic states, 10 runs (66 to 120 atoms): 16 to 605 s each on 16 vCPUs (AMD EPYC).", "r²SCAN+rVV10 single point on a slab in our DFT code, with a search for lower electronic states, 9 runs (66 to 120 atoms): 117 to 277 s each on 16 vCPUs (AMD EPYC, Intel Xeon).", "optB88-vdW single point on a slab in our DFT code, with a search for lower electronic states, 9 runs (66 to 120 atoms): 36 to 91 s each on 16 vCPUs (AMD EPYC).", "RPBE single point on a slab in our DFT code, with a search for lower electronic states, 9 runs (66 to 120 atoms): 34 to 79 s each on 16 vCPUs (AMD EPYC).", "rev-vdW-DF2 force constants of an adsorbate by finite differences in our DFT code, 8 runs (69 to 120 atoms): 379 to 464 s each on 16 vCPUs (AMD EPYC)."]}